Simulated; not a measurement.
{"material": "amorphous P₀.₇Hf₀.₃O₂.₃₅ on GaN", "family": "amorphous insulators on GaN and silicon carbide", "design": {"channel": "GaN", "host": "P", "guest": "Hf", "share": 0.3, "nitrogen": 0}, "what": "one cell of amorphous P₀.₇Hf₀.₃O₂.₃₅", "formula": "Hf10O75P22", "method": "Quenched from the melt with the learned potential PET-MAD, which also gave the vibrations, and relaxed with its cell in r²SCAN (our DFT code). The gap with vibrations is from one snapshot, so its difference from the gap at rest is noisy. A gap is at Γ. It passes over one filled level for every 20 anions, and up to as many empty ones that are spread over fewer than ten atoms. The optical permittivity is from r²SCAN in VASP.", "check_against_measurements": {"summary": "Barriers for holes were compared with 18 photoemission values from three groups, mostly of simple oxides on GaN. A change of insulator within one group's values was 0.63 eV off, against 1.03 eV for predicting no change, but among the metal oxides alone it was hardly better than predicting no change. Barriers for electrons failed the same check (1.6 eV off, no better than no change), and oxynitrides, the interface's own dipole and the other properties are unchecked.", "properties": {"barrier for holes": {"bar": "missed, with an error in a change of 0.63 eV, where 0.5 was allowed and predicting no change gives 1.03", "least_change_taken_as_resolved": "0.65 eV"}}, "failed": {"barrier for electrons": "an error in a change of 1.63 eV, against a bar of 0.50 and 1.60 for predicting no change"}}, "known_limit": "Against 12 measured cases on GaN and SiC, ten of this method's conduction edges were within about 0.8 eV, as often high as low. MgO's was about 3 eV too low, and that of an oxide of Al and Ti 1.5 eV too high. So a change in the barrier for electrons between insulators was no better than predicting none.", "caveats": ["By our own rule, a cell is partly crystallised if its cations' strongest Bragg peak is over half a perfect crystal's. Glassy ones have 0.15 to 0.4 of it, and some lie between.", "The hybrid's gaps of these glasses can miss those of real films by about 2 eV either way. Silica's is 9.9 eV against a measured 8.9 (Afanas'ev and Stesmans, 2000), and MgO's barriers on GaN are 2.3 eV for holes and 0.1 for electrons, against a measured 1.2 and 2.8 (Supardan and colleagues, 2019)."], "quench_ps": 13.8, "partly_crystallised": false, "density_g_cm3": 3.114, "optical_permittivity_zz": 2.18, "gap_ev": {"r2scan": 5.018, "hse06": 6.21, "dielectric_dependent_pbe0": 9.133, "dielectric_dependent_pbe0_with_vibrations": 9.114}, "cations": {"Hf": {"anions_around": 5.8, "median_bond_angstrom": 2.064}, "P": {"anions_around": 4.0, "median_bond_angstrom": 1.53}}, "largest_force_left_ev_angstrom": 0.053, "structure_from_learned_potential": {"lattice_angstrom": [[12.533, 0.0, 0.0], [0.0, 12.533, 0.0], [0.0, 0.0, 12.533]], "sites_fractional": [["P", 0.0876, 0.4937, 0.3477], ["P", 0.9337, 0.987, 0.7885], ["Hf", 0.8421, 0.6365, 0.341], ["O", 0.6007, 0.4477, 0.5276], ["O", 0.6393, 0.9047, 0.4049], ["O", 0.4711, 0.7809, 0.6124], ["O", 0.5089, 0.674, 0.8362], ["P", 0.7701, 0.6996, 0.6007], ["O", 0.9778, 0.872, 0.5434], ["O", 0.3424, 0.9652, 0.6417], ["O", 0.6227, 0.914, 0.7976], ["O", 0.2722, 0.8565, 0.4893], ["O", 0.8137, 0.9585, 0.7799], ["O", 0.2737, 0.0574, 0.4825], ["O", 0.5321, 0.3493, 0.3226], ["O", 0.3513, 0.4632, 0.2498], ["O", 0.4812, 0.579, 0.6251], ["O", 0.1723, 0.5701, 0.3909], ["O", 0.7119, 0.7372, 0.3212], ["P", 0.503, 0.2425, 0.2722], ["O", 0.1106, 0.2276, 0.5299], ["P", 0.7684, 0.3597, 0.0945], ["O", 0.6482, 0.6051, 0.042], ["O", 0.4002, 0.8406, 0.8078], ["O", 0.5151, 0.0352, 0.071], ["O", 0.8601, 0.0849, 0.2963], ["P", 0.7354, 0.5473, 0.102], ["P", 0.1141, 0.2271, 0.0286], ["O", 0.0346, 0.9545, 0.371], ["Hf", 0.0192, 0.0673, 0.2394], ["Hf", 0.453, 0.9204, 0.1453], ["O", 0.6954, 0.058, 0.9144], ["O", 0.1446, 0.9631, 0.6038], ["O", 0.677, 0.6098, 0.6295], ["O", 0.8048, 0.6138, 0.1726], ["O", 0.2026, 0.3014, 0.0801], ["Hf", 0.25, 0.3458, 0.2206], ["O", 0.3455, 0.6613, 0.2767], ["O", 0.5021, 0.1966, 0.9273], ["P", 0.005, 0.8475, 0.4156], ["Hf", 0.2422, 0.7237, 0.3904], ["O", 0.5709, 0.2232, 0.1761], ["O", 0.4078, 0.979, 0.2894], ["O", 0.0925, 0.9347, 0.1579], ["Hf", 0.3402, 0.1014, 0.343], ["Hf", 0.6245, 0.1412, 0.0359], ["O", 0.8023, 0.4689, 0.0273], ["P", 0.245, 0.0983, 0.8785], ["O", 0.8498, 0.3151, 0.1638], ["O", 0.9709, 0.0389, 0.884], ["P", 0.0283, 0.9389, 0.6324], ["O", 0.0524, 0.2756, 0.9437], ["O", 0.7565, 0.5069, 0.3576], ["O", 0.6928, 0.7924, 0.5595], ["O", 0.7465, 0.8631, 0.9516], ["P", 0.1052, 0.2635, 0.4198], ["P", 0.4033, 0.5704, 0.2209], ["O", 0.7201, 0.0752, 0.1466], ["O", 0.3383, 0.6813, 0.9217], ["O", 0.2204, 0.266, 0.3594], ["O", 0.1952, 0.1326, 0.9851], ["O", 0.6848, 0.4443, 0.162], ["O", 0.9116, 0.7929, 0.365], ["P", 0.4281, 0.1335, 0.8586], ["O", 0.3197, 0.1965, 0.8306], ["P", 0.6728, 0.8478, 0.2987], ["P", 0.6884, 0.9151, 0.5233], ["O", 0.357, 0.0432, 0.9171], ["O", 0.4959, 0.1597, 0.3617], ["O", 0.8254, 0.6533, 0.5033], ["O", 0.5775, 0.8508, 0.2283], ["O", 0.1259, 0.4462, 0.2415], ["P", 0.8113, 0.0229, 0.204], ["O", 0.3808, 0.2392, 0.2343], ["Hf", 0.4936, 0.9286, 0.7042], ["Hf", 0.6077, 0.4843, 0.3586], ["O", 0.2245, 0.8374, 0.2759], ["P", 0.587, 0.5636, 0.5581], ["O", 0.7898, 0.9708, 0.5263], ["P", 0.2647, 0.9584, 0.5516], ["O", 0.9631, 0.0396, 0.668], ["O", 0.0366, 0.2042, 0.339], ["O", 0.9822, 0.5526, 0.3363], ["O", 0.0617, 0.1701, 0.1226], ["P", 0.4056, 0.6811, 0.6104], ["O", 0.9071, 0.9973, 0.1353], ["O", 0.573, 0.6212, 0.4526], ["P", 0.3949, 0.7212, 0.8243], ["O", 0.0726, 0.3929, 0.4221], ["O", 0.3346, 0.6601, 0.5166], ["O", 0.8299, 0.7243, 0.6963], ["O", 0.5916, 0.9605, 0.5818], ["O", 0.5211, 0.5698, 0.2533], ["O", 0.7028, 0.291, 0.0208], ["O", 0.0072, 0.8828, 0.7429], ["Hf", 0.497, 0.659, 0.0005], ["O", 0.4839, 0.7963, 0.0503], ["O", 0.0927, 0.7649, 0.4299], ["P", 0.2054, 0.9312, 0.1986], ["O", 0.1812, 0.0415, 0.8012], ["O", 0.2089, 0.0445, 0.2592], ["O", 0.2918, 0.9279, 0.113], ["O", 0.7669, 0.9114, 0.2486], ["O", 0.3393, 0.6728, 0.7177], ["O", 0.4802, 0.0831, 0.7626], ["P", 0.7163, 0.9434, 0.8731], ["O", 0.4002, 0.5774, 0.0993]]}, "structure_after_r2scan": {"lattice_angstrom": [[12.579, 0.0, 0.183], [0.0, 12.029, -0.087], [0.183, -0.087, 12.925]], "sites_fractional": [["P", 0.0873, 0.4921, 0.3467], ["P", 0.9277, 0.0016, 0.7836], ["Hf", 0.8406, 0.6329, 0.3406], ["O", 0.6089, 0.4422, 0.5336], ["O", 0.6302, 0.9125, 0.3938], ["O", 0.4597, 0.774, 0.6184], ["O", 0.5187, 0.673, 0.8366], ["P", 0.7586, 0.7071, 0.5895], ["O", 0.9683, 0.8953, 0.5412], ["O", 0.336, 0.9756, 0.6451], ["O", 0.6222, 0.9126, 0.7747], ["O", 0.2745, 0.8596, 0.4962], ["O", 0.8086, 0.9741, 0.7737], ["O", 0.283, 0.0652, 0.4822], ["O", 0.5257, 0.3445, 0.3328], ["O", 0.361, 0.4771, 0.2156], ["O", 0.4727, 0.565, 0.6275], ["O", 0.1713, 0.5667, 0.3947], ["O", 0.708, 0.7321, 0.3261], ["P", 0.5079, 0.2383, 0.2692], ["O", 0.116, 0.2206, 0.5187], ["P", 0.7752, 0.3525, 0.0849], ["O", 0.6602, 0.6104, 0.0487], ["O", 0.4022, 0.8408, 0.8093], ["O", 0.5012, 0.0494, 0.0967], ["O", 0.8551, 0.0866, 0.2824], ["P", 0.7454, 0.547, 0.1036], ["P", 0.1185, 0.2288, 0.0379], ["O", 0.0354, 0.9555, 0.3688], ["Hf", 0.0181, 0.0597, 0.2368], ["Hf", 0.4545, 0.9108, 0.1463], ["O", 0.6762, 0.0434, 0.915], ["O", 0.1409, 0.9766, 0.5986], ["O", 0.663, 0.622, 0.6306], ["O", 0.8123, 0.6143, 0.1753], ["O", 0.2164, 0.2929, 0.0852], ["Hf", 0.261, 0.3499, 0.2173], ["O", 0.364, 0.6579, 0.3146], ["O", 0.4969, 0.1966, 0.9362], ["P", 0.0031, 0.8508, 0.4229], ["Hf", 0.2418, 0.7208, 0.4072], ["O", 0.5799, 0.2359, 0.175], ["O", 0.4033, 0.956, 0.2931], ["O", 0.0963, 0.9204, 0.1638], ["Hf", 0.3449, 0.091, 0.3389], ["Hf", 0.6197, 0.1379, 0.0376], ["O", 0.8133, 0.4687, 0.0259], ["P", 0.2424, 0.0945, 0.8815], ["O", 0.8555, 0.2988, 0.1451], ["O", 0.9631, 0.0528, 0.8779], ["P", 0.0241, 0.9565, 0.6289], ["O", 0.0589, 0.2924, 0.965], ["O", 0.7586, 0.4956, 0.3511], ["O", 0.683, 0.799, 0.5421], ["O", 0.7407, 0.8411, 0.9174], ["P", 0.1074, 0.2578, 0.4126], ["P", 0.4211, 0.5881, 0.2311], ["O", 0.7235, 0.0667, 0.1327], ["O", 0.3558, 0.6831, 0.9356], ["O", 0.2202, 0.2671, 0.3503], ["O", 0.1834, 0.1239, 0.9836], ["O", 0.6944, 0.4381, 0.1563], ["O", 0.9106, 0.7922, 0.3761], ["P", 0.4248, 0.1343, 0.8666], ["O", 0.3168, 0.2004, 0.8429], ["P", 0.6674, 0.8436, 0.2957], ["P", 0.6724, 0.9263, 0.5108], ["O", 0.353, 0.0387, 0.9207], ["O", 0.5053, 0.1415, 0.3439], ["O", 0.8105, 0.6445, 0.4986], ["O", 0.5763, 0.836, 0.2245], ["O", 0.1321, 0.4461, 0.2432], ["P", 0.8114, 0.0173, 0.194], ["O", 0.3865, 0.2355, 0.2355], ["Hf", 0.4867, 0.9298, 0.6993], ["Hf", 0.6108, 0.4775, 0.3696], ["O", 0.2177, 0.8219, 0.2852], ["P", 0.5809, 0.5609, 0.5625], ["O", 0.7692, 0.9912, 0.5167], ["P", 0.2654, 0.9682, 0.5544], ["O", 0.9611, 0.0619, 0.6697], ["O", 0.0376, 0.1941, 0.3387], ["O", 0.9848, 0.5556, 0.3344], ["O", 0.0649, 0.1691, 0.1284], ["P", 0.3939, 0.67, 0.6249], ["O", 0.91, 0.9827, 0.1325], ["O", 0.5633, 0.6173, 0.4598], ["P", 0.4035, 0.7177, 0.8331], ["O", 0.0655, 0.3883, 0.4161], ["O", 0.314, 0.6508, 0.5433], ["O", 0.8209, 0.7442, 0.6758], ["O", 0.5708, 0.9658, 0.5682], ["O", 0.5346, 0.563, 0.2615], ["O", 0.7062, 0.286, 0.0124], ["O", 0.0015, 0.8948, 0.734], ["Hf", 0.5198, 0.6771, 0.9987], ["O", 0.5187, 0.8277, 0.0226], ["O", 0.09, 0.7688, 0.4477], ["P", 0.2069, 0.9149, 0.2055], ["O", 0.1846, 0.0362, 0.8026], ["O", 0.214, 0.0361, 0.2582], ["O", 0.2946, 0.9008, 0.1218], ["O", 0.7623, 0.9055, 0.2426], ["O", 0.3419, 0.6599, 0.7375], ["O", 0.4768, 0.0865, 0.7697], ["P", 0.7082, 0.9351, 0.8557], ["O", 0.4272, 0.6473, 0.1277]]}, "run_times": ["r²SCAN and HSE06 on the channel's crystal in our DFT code (4 atoms): 11 s on 16 vCPUs (Intel Xeon).", "melt, quench and vibrations of the glass with PET-MAD, 6 runs (107 atoms): 994 to 3,502 s each on 4 vCPUs (AMD EPYC, Intel Xeon).", "r²SCAN relaxation of the glass in our DFT code, 6 runs (107 atoms): 301 to 985 s each on 16 vCPUs (AMD EPYC, Intel Xeon).", "levels of the glass in our DFT code, once with HSE06 and twice with dielectric-dependent PBE0, 6 runs (107 atoms): 343 to 1,251 s each on 16 vCPUs (AMD EPYC, Intel Xeon).", "melt and quench of the insulator on the channel with PET-MAD, 10 runs (291 atoms): 804 to 2,392 s each on 16 vCPUs (AMD EPYC, Intel Xeon).", "r²SCAN relaxation of the stack in our DFT code, 10 runs (381 atoms): 483 to 1,028 s each on 16 vCPUs (AMD EPYC, Intel Xeon)."]}